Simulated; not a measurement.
{"step": "(Cp)* → cyclo[CCHCHCHCH]* + H*", "abbreviations": {"Cp": "cyclopentadienyl, C5H5"}, "face": "PtSi(011)", "about": "Part of a network of reactions for the thermal atomic layer deposition of PtSi on itself. The slab was cut from the crystal at rev-vdW-DF2's lattice (a = 5.657, b = 3.626, c = 5.967 Å), and is 8.2 Å thick, with its lowest 50% of atoms held and Si outermost. In rev-vdW-DF2 it had the lowest surface energy of 37 endings of 9 low-index faces that aren't polar, each in its smallest cell, at chemical potentials midway between those of the film's equilibria with its two neighbouring solids. In rev-vdW-DF2's tests of this slab with Cl, CO and an adatom, a finer k-mesh than the energies' moved an energy of adsorption by up to 0.02 eV (1.4%), and more held layers by 0.11 eV (9.7%), where the percentages are of those energies' mean size.", "method": "Plane-wave PAW DFT in our DFT code. rev-vdW-DF2 made the structures and vibrations, from starts that learned potentials proposed, and r²SCAN+rVV10, optB88-vdW and RPBE are single points on those structures. optB88-vdW is close kin to rev-vdW-DF2, so their agreement shows little, and RPBE has no dispersion, so it binds large fragments too weakly. A star marks what is adsorbed. Each fragment is alone in its cell on a clean face, where a film that grows is crowded and rough. Energies are electronic, with no zero-point energy unless they say so. The slab is Pt48Si48, with its lowest 48 atoms held, in a cell of 1.58 nm² by 27.5 Å, with a dipole correction. Its k-mesh is 2×2 shifted for structures and 2×2 shifted for energies, which are extrapolated from a Gaussian smearing of 0.2 eV. Each energy had a search for lower electronic states. rev-vdW-DF2's also tested for a magnet, and the other methods have spin only where it found one. Wavenumbers are with the slab held still, so by the reduced mass the stretch of a bond to one of its atoms is too low, by up to about half where that atom is much the lighter. Reactants and products are each at their lowest found, and apart, from runs that aren't among those timed here. Atoms count as bonded within 1.22 times the sum of their covalent radii plus 0.1 Å, and hollows of different stacking aren't told apart.", "search": "The learned potential PET-MAD began 18 scans and 40 guesses with the bonds half made, and refined the lowest, which it also tried at 24 other places. Another learned potential climbed from 32 copies of the lowest tops. A second search began from a low pose of (Cp)* that DFT had relaxed, and DFT also tried pulling that apart. DFT tried 2 of the lowest paths, and a lower one may exist. Moves between sites and conformers are taken to be faster than the step. One calculator jumped between all these structures, which is the likely cause of any warning on its trajectory's energy.", "known_errors": ["Against 15 barriers of small molecules on Ru, Rh, Ir and NiAl, derived from measurements (three are those of functionals that match molecular beams, one of them RPBE), the mean absolute error was 0.41 eV (46% of the mean size) in rev-vdW-DF2, 0.50 (55%) in r²SCAN+rVV10, 0.35 (39%) in optB88-vdW and 0.16 (18%) in RPBE. On average rev-vdW-DF2 put the 7 from the gas 0.56 eV (77%) too low, the 5 splittings on the surface 0.29 eV (31%) too low and the 3 recombinations 0.28 eV (22%) too high. In rev-vdW-DF2, 29 differences between them of over 0.2 eV (0.87 on average) were 58% off, and 86% had the right sign. So rev-vdW-DF2 missed our pass mark (0.2 eV and 25%, with differences under 50% off and 85% right in sign). RPBE met it. Trends between faces are barely tested. No measured case had a halogen, a precursor or a large ligand, or was on Mo or a silicide.", "A random 162 steps were searched again on PET-MAD alone, about three times as hard and from another seed. In rev-vdW-DF2 its top was over 0.1 eV lower (about 14% of a typical barrier) in 24, and that much higher in 11. Only 10 of the lower ones were converged saddles that lead to the products, and those were at most 0.5 eV lower.", "As a test of the program alone, VASP made r²SCAN+rVV10 single points on the same structures for 1099 steps of smaller fragments without spin. Its barriers differed from our DFT code's by a mean 0.004 eV (0.6% of their mean size), and by at most 0.03."], "outcome": "On the lowest proposed path DFT found no saddle, and its start relaxed straight to the products. The top is no stationary point: DFT relaxed it with its reacting coordinates held where PET-MAD's path was highest, and with springs on any other bond within the adsorbate that was about to part.", "top_above_the_reactants_eV": {"r²SCAN+rVV10": 1.47, "optB88-vdW": 1.36, "RPBE": 1.22}, "reaction_energy_eV": {"rev-vdW-DF2": -0.09, "r²SCAN+rVV10": -0.19, "optB88-vdW": -0.17, "RPBE": -0.25, "range": "0.16 eV, 91% of their mean size (0.10 eV without RPBE)", "signs": "agree"}, "rates": {"about": "By transition-state theory, at kT/h over the highest in free energy of the top and the two sides, with no tunnelling, diffusion or count of equivalent paths. Where two fragments meet, a constant is per site, and is to be multiplied by both coverages. The adsorbate's atoms vibrate harmonically on a rigid slab, with imaginary modes and those under 50 cm⁻¹ raised to that, which understates the entropy of what is loosely bound.", "°C": [200, 300, 400], "forward": {"rev-vdW-DF2_zero_point_change_to_the_top_eV": -0.17, "rev-vdW-DF2_prefactor_over_the_top_at_300_°C_per_s": "2.3e+13", "log10_rate_constant_per_s": {"rev-vdW-DF2": [0.4, 2.7, 4.4], "r²SCAN+rVV10": [-0.6, 1.9, 3.7], "optB88-vdW": [0.5, 2.8, 4.5], "RPBE": [2.0, 4.1, 5.5], "range": [2.6, 2.2, 1.8], "range_without_RPBE": [1.1, 0.9, 0.8]}}, "backward": {"rev-vdW-DF2_zero_point_change_to_the_top_eV": -0.08, "rev-vdW-DF2_prefactor_over_the_top_at_300_°C_per_s": "4.8e+12", "log10_rate_constant_per_s": {"rev-vdW-DF2": [-2.2, 0.5, 2.3], "r²SCAN+rVV10": [-4.2, -1.2, 0.9], "optB88-vdW": [-2.9, -0.1, 1.8], "RPBE": [-2.2, 0.4, 2.3], "range": [2.0, 1.7, 1.4], "range_without_RPBE": [2.0, 1.7, 1.4]}}}, "in_rev-vdW-DF2": {"apart": {"(Cp)*": "C to 1 Si (×2); C to 1 Pt", "cyclo[CCHCHCHCH]*": "C to 1 Si (×2)", "H*": "H to 1 Si"}, "along_the_path": {"top": {"eV_against_the_top_on_the_structures_mesh": 0.0, "parting_C3–H4_Å": 1.41, "bonded": "C to 1 Si (×2); H to 1 Pt"}, "after": {"eV_against_the_top_on_the_structures_mesh": -0.33, "parting_C3–H4_Å": 2.42, "bonded": "C to 1 Si (×2); H to 1 Pt"}}, "at_the_top": {"bonds_to_the_slab_Å": {"C3–Si(s)": [1.95], "H4–Pt(s)": [1.8], "C5–Si(s)": [1.98]}, "own_bonds_Å": {"C1–C3": 1.4, "C3–C5": 1.54, "C5–C7": 1.48, "C1–C9": 1.43, "C7–C9": 1.37}, "bader_charge_e": -0.96, "bader_charges_e": {"C1": -0.01, "C3": -0.68, "C5": -0.55, "C7": -0.04, "C9": -0.01}, "work_function_eV": {"clean": 5.07, "with_it": 4.51}, "d_band_centre_of_the_bonded_atoms_when_clean_eV": -3.28, "largest_move_of_a_slab_atom_Å": 0.17, "wavenumbers_cm-1": "504i 62 109 174 258 288 338 529 615 728 782 806 843 893 914 922 971 1012 1047 1081 1086 1153 1201 1344 1374 1492 2946 3102 3115 3133", "structure_Å": "C1 0.00 0.00 2.60; H2 0.30 -1.04 2.74; C3 -0.80 0.46 1.54; H4 0.17 0.41 0.53; C5 -0.91 1.99 1.71; H6 -1.94 2.30 1.94; C7 0.02 2.28 2.84; H8 0.22 3.28 3.21; C9 0.52 1.11 3.35; H10 1.22 1.02 4.18; Si(s) -1.70 -0.34 0.01; Pt(s) 0.34 0.77 -1.23; Si(s) -0.51 2.79 -0.06"}}, "notes": ["Another path has a saddle in rev-vdW-DF2, at +0.42 eV from this top."], "run_times": ["a search for a fragment's poses with the learned potential PET-MAD (106 atoms): 283 s on 16 vCPUs (AMD EPYC).", "a search for a step's saddles with the learned potential PET-MAD, 2 runs (106 atoms): 485 to 610 s each on 16 vCPUs (AMD EPYC).", "rev-vdW-DF2 search for a saddle and its ends in our DFT code, with the learned potential PET-MAD choosing the steps, 3 runs (106 atoms): 1,641 to 3,856 s each on 16 vCPUs (AMD EPYC, Intel Xeon).", "rev-vdW-DF2 relaxation of a slab in our DFT code (96 atoms): 43 s on 16 vCPUs (AMD EPYC).", "rev-vdW-DF2 single point on a slab in our DFT code, with a search for lower electronic states, 3 runs (96 to 106 atoms): 36 to 878 s each on 16 vCPUs (AMD EPYC, Intel Xeon).", "r²SCAN+rVV10 single point on a slab in our DFT code, with a search for lower electronic states, 2 runs (96 to 106 atoms): 139 to 157 s each on 16 vCPUs (AMD EPYC).", "optB88-vdW single point on a slab in our DFT code, with a search for lower electronic states, 2 runs (96 to 106 atoms): 39 to 152 s each on 16 vCPUs (AMD EPYC, Intel Xeon).", "RPBE single point on a slab in our DFT code, with a search for lower electronic states, 2 runs (96 to 106 atoms): 25 to 36 s each on 16 vCPUs (AMD EPYC).", "searches for saddles and their ends with a learned potential, and not DFT (106 atoms): 9 s on one shared H100.", "rev-vdW-DF2 force constants of an adsorbate by finite differences in our DFT code, 2 runs (106 atoms): 696 to 770 s each on 16 vCPUs (AMD EPYC)."]}